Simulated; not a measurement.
{"formula": "Mo3P", "space_group": "I-42m", "property": "surface energy and work function", "of": {"face": "(1 0 1)", "termination": "half a plane of P, with Mo at 0.14 Å beneath it as cut"}, "method": {"name": "r²SCAN on a slab", "program": "dft", "known_error": "In our r²SCAN tests, work functions were 0.2 eV too low on average and up to 0.7 (37 faces of 16 crystals), and five elements' mean surface energies within 21% of measurement; compounds' are untested."}, "notes": ["The surface stress is rough: in our test on one face of a metal, it went from 0.8 to 1.9 N/m with the mesh and the thickness.", "The cut leaves half of one plane on each side, and a face that ends in a whole plane can have very different values.", "The cut breaks 39.3 Mo–Mo (2.76 to 3.18 Å) and 26.2 Mo–P (2.44 to 2.51 Å) bonds per nm², for the two new faces together.", "The slab is bare and stoichiometric. A learned potential (PET-OMat) chose its cut and starting positions, from which r²SCAN relaxed it. A reconstruction may have been missed, and no other thickness was tried."], "structure": {"cell": {"a": 9.799, "c": 4.817}, "sites": [["Mo", "8f", 0.355, 0, 0], ["Mo", "8i", 0.0923, 0.0923, 0.2334], ["Mo", "8i", 0.2012, 0.2012, 0.7334], ["P", "8g", 0.2915, 0, 0.5]], "relaxed_in": "r²SCAN", "starting_structure": "a measured one from the Crystallography Open Database", "slab": {"atoms": 96, "thickness_A": 13.0, "surface_cell": {"a": 9.8, "b": 10.92, "gamma": 90.0}}}, "values": {"surface_energy_J_per_m2": 2.52, "work_function_eV": 4.34, "tensile_surface_stress_averaged_over_directions_N_per_m": 2.6, "outer_atoms_move_out_from_slab_middle_A": {"P": {"least": -0.24, "greatest": 0.0}}}, "ground_state": {"method": "r²SCAN", "program": "dft", "energy_above_hull_meV_per_atom": 0, "magnetic_order": "none"}, "notes_on_the_results": {"notes": ["Another cut of this face gives 2.55 J/m², as the mean of its two sides."]}, "run_times": {"this_property": ["The learned potential PET-OMat, first guess at the structure, which DFT may not use (16 atoms): 8 s on 4 vCPUs (AMD EPYC).", "The learned potential PET-OMat, screening and relaxations of candidate slabs, 3 runs (at most 112 atoms): from 2.3 min (1 face) to 3.4 min (13 faces) on 16 vCPUs (AMD EPYC), summing to 8.4 min.", "r²SCAN relaxation in a fixed cell, 4 runs (cell with vacuum): from 48 s (32 atoms, 64 k-points, 6 steps) to 5.4 min (96 atoms, 16 k-points, 9 steps) on 16 vCPUs (AMD EPYC), summing to 9.3 min.", "r²SCAN single point, 8 runs: from 35 s (16 atoms, 960 k-points) to 3.2 min (96 atoms, 30 k-points, cell with vacuum) on 16 vCPUs (AMD EPYC), summing to 12 min.", "Together these used 7.8 vCPU-hours.", "These runs were for 4 cuts of its faces together."]}}